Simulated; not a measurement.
{"formula": "Cd2GeSiP4", "space_group": "I-4", "property": "point defect", "of": {"defect": "Li on Cd's site", "site": ["Cd", "2c", 0, 0.5, 0.25]}, "method": {"name": "DD-RSH-CAM supercell at one k-point, with the atoms held where r²SCAN left them after a search in PBEsol, and corrected for its size", "program": "VASP 6.6.1, with our DFT code for the band gap and the permittivities, and pydefect 0.10.1 for the correction", "known_error": "Four deep acceptors' levels were 0.4 to 1.2 eV deeper than measured."}, "notes": ["Only the nearest neighbours are listed, so longer bonds may be left out.", "The remaining notes are on the crystal's structure and ground state.", "The gap in r²SCAN is typically 20 to 30% too narrow, by our tests."], "caution": "Some of these results are doubtful; see the notes after them.", "values": {"host_band_gap_eV": 2.09, "stable_charges": [0, -1], "transition_levels": [{"charges": "0/-1", "above_valence_band_eV": null, "below_conduction_band_eV": null}]}, "structure": {"cell": {"a": 5.728, "c": 10.65}, "sites": [["Cd", "2a", 0, 0, 0], ["Cd", "2c", 0, 0.5, 0.25], ["Ge", "2b", 0, 0, 0.5], ["Si", "2d", 0, 0.5, 0.75], ["P", "8g", 0.2101, 0.2561, 0.628]], "relaxed_in": "r²SCAN", "starting_structure": "a calculated one from the Open Quantum Materials Database"}, "ground_state": {"method": "r²SCAN", "program": "our DFT code", "energy_above_hull_meV_per_atom": 0, "magnetic_order": "none"}, "notes_on_the_results": {"notes": ["Charges from +1 to −1 were calculated, in a supercell of 48 atoms whose images lie 10.5 Å apart. There, at one mean-value k-point, away from Γ, VASP relaxed ten defect structures with PBEsol, and then, with r²SCAN, the best at each charge that the defect held. A relaxation stops, often at its first step in the second functional, once it is predicted to gain under 4 meV more in the first or 8 meV in the second, and that gain is counted. One that runs out of steps may have up to 50 meV left. The size correction (after Kumagai and Oba) uses a static permittivity of 12.5 to 12.8 by axis. Of two sites it is on the one that is lowest at a charge of −1, by 0.05 eV in PBEsol. Its other charges were started only there, and on another site its levels may differ.", "VASP then ran DD-RSH-CAM on three of the defect's structures and on the perfect cell, with the atoms held. Those are the states that were stable in r²SCAN or might become so, and the hybrid hasn't tested any other charge. The valence-band top is the perfect cell's highest level, moved by r²SCAN's step from its k-point to the true top, and the gap of 2.1 eV is DD-RSH-CAM's by our DFT code. DD-RSH-CAM's share of exact exchange falls from 100% at short range to 10% at long range, which is the inverse of the crystal's electronic permittivity, and is half way between at 0.4 Å.", "A carrier is widely spread in the hybrid. In so small a cell its exchange with itself and the size correction then make its level too deep, so that isn't settled. In our tests such acceptors came out 0.15 to 0.35 eV deeper than measured.", "As the Fermi level rises through the gap, the defect's charge goes from 0 to −1. (0/−1) isn't settled, and came out 0.07 eV above the valence-band top and 2.02 eV below the conduction-band bottom. No positive state was found to be stable in the gap (though the crossing (+1/0) lies only 0.36 eV inside the valence band).", "Counting from the valence-band top, the study from r²SCAN's energies, in HSE06's gap of 2.1 eV, has (0/−1) shallow, about 0.032 eV from the valence-band top by a hydrogen-like model.", "At a charge of −1, it has 4 P at 2.47 Å, where Cd had 4 P at 2.57 Å. At a charge of 0, with one unpaired electron and 39% of the atoms' spin on three P, it has 4 P at 2.47 to 2.50 Å, where Cd had 4 P at 2.57 Å.", "At a charge of 0 a carrier has a wide orbital, which in so small a cell gains up to 0.18 eV too much by exchange with itself, so it may be bound that much less."]}, "run_times": {"this_property": ["Our DFT code, r²SCAN DFPT permittivity and Born charges with their ground state (8 atoms, 5×5×5 k-mesh, further k-points of its own for the field's response): 2.2 min on 4 vCPUs (Intel Xeon Platinum 8488C).", "Our DFT code, RPA@r²SCAN dielectric matrix at one q-point with its ground state (8 atoms, 4 k-points, 729 empty bands, 150 eV screening cutoff): 15 s on 16 vCPUs (AMD EPYC).", "Our DFT code, DD-RSH-CAM single point (8 atoms, 4×4×4 k-mesh): 51 s on 16 vCPUs (AMD EPYC).", "Our DFT code, DD-RSH-CAM's screened stand-in single point with band energies (8 atoms, 4×4×4 k-mesh, bands at 1 k-point): 60 s on 16 vCPUs (AMD EPYC).", "Our DFT code, r²SCAN single point (8 atoms, 4×4×4 k-mesh): 10 s on 4 vCPUs (AMD EPYC).", "Our DFT code, HSE06 single point with band energies (8 atoms, 4×4×4 k-mesh, bands at 1 k-point): 28 s on 16 vCPUs (AMD EPYC).", "Our DFT code, r²SCAN single point with band energies (8 atoms, 5×5×5 k-mesh, bands at 4 k-points): 7 s on 4 vCPUs (AMD EPYC).", "Our DFT code, r²SCAN DFPT Γ-point phonons, permittivity and Born charges with their ground state (8 atoms, 5×5×5 k-mesh, further k-points of its own for the field's response): 30 s on 16 vCPUs (AMD EPYC).", "pydefect, finite-size charge corrections, 11 runs: 2 to 3 s each on 4 vCPUs, summing to 23 s.", "Its runs, timed or not, include those on the perfect crystal, and the semilocal search for the defect's structures."]}}